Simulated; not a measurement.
{"formula": "Ca3Ni6Pd2Pt", "space_group": "R-3m", "property": "magnetic ordering temperature, exchange couplings and magnons", "method": {"name": "r²SCAN linear response, with a classical Monte Carlo", "program": "The DFT code and UppASD 6.0.2"}, "notes": ["The spins are turned slightly, with all the electrons free to relax, and the energy is mapped on E = −Σ J e·e over pairs of unit vectors, so a positive J favours parallel spins.", "The Curie–Weiss temperature is much rougher than an ordering temperature, and can have the wrong sign where couplings compete.", "A coupling's neighbours are the number of such pairs that an atom of its first site has, on average.", "The values leave out spin–orbit coupling.", "The remaining notes are on the crystal's structure and ground state.", "r²SCAN can give a metal moments that are too large, or that the real one lacks, and can choose the wrong order."], "caution": "Some of these results are doubtful; see the notes after them.", "values": {"curie_temperature_K": 211, "mean_field_temperature_K": 318, "curie_weiss_temperature_K": 318, "model_keeps_the_order": true, "magnon_bandwidth_meV": 514, "mean_spins_with_what_they_induce_μB": {"Ni": 0.49}, "chief_couplings": [{"pair": "Ni–Ni", "distance_Å": 2.5, "neighbours": 2, "J_meV": 20.8}, {"pair": "Ni–Ni", "distance_Å": 2.53, "neighbours": 2, "J_meV": 11.8}, {"pair": "Ni–Ni", "distance_Å": 4.23, "neighbours": 1, "J_meV": 4.0}, {"pair": "Ni–Ni", "distance_Å": 4.36, "neighbours": 4, "J_meV": 0.9}, {"pair": "Ni–Ni", "distance_Å": 4.51, "neighbours": 2, "J_meV": 3.9}, {"pair": "Ni–Ni", "distance_Å": 5.03, "neighbours": 4, "J_meV": -1.0}, {"pair": "Ni–Ni", "distance_Å": 5.03, "neighbours": 2, "J_meV": 0.5}, {"pair": "Ni–Ni", "distance_Å": 5.18, "neighbours": 1, "J_meV": -4.4}]}, "structure": {"cell": {"a": 5.029, "c": 25.504}, "sites": [["Ca", "3a", 0, 0, 0], ["Ca", "6c", 0, 0, 0.1395], ["Ni", "18h", 0.1656, 0.8344, 0.2504], ["Pd", "6c", 0, 0, 0.3325], ["Pt", "3b", 0, 0, 0.5]], "relaxed_in": "r²SCAN", "starting_structure": "a calculated one from the Open Quantum Materials Database"}, "ground_state": {"method": "r²SCAN", "program": "dft", "energy_above_hull_meV_per_atom": 55, "magnetic_order": "ferromagnetic", "kind_of_order_is_decided_in_this_method": false}, "notes_on_the_results": {"notes": ["In this calculation it is a metal.", "All of one atom's couplings add up to: Ni +82.2 meV. The model fades them out between 12 and 24 Å, and each sum is of the faded ones, though the chief couplings are given whole.", "This order isn't quite stable in the model, but cooling it in UppASD finds nothing that is lower by a thousandth of its energy.", "In one direction its order has next to no stiffness, since its layers or chains are hardly coupled or since couplings cancel, and a lone layer or chain of such spins never quite orders. So the Monte Carlo's figure is only an estimate: the temperature at which the order spreads across the finite sample that was simulated, or across one of its layers. Whether and where the real crystal orders would depend on its anisotropy and on quantum fluctuations, which are left out.", "The magnons are from linear spin-wave theory without anisotropy, and some spins twist almost freely, at least in one direction, so no stiffness is given for the long waves. The higher magnons would be broadened by the electrons' spin flips. The model holds these small moments at a fixed size, so its magnons may be far off.", "The response is on a k-mesh of 500 points, with a smearing of 0.1 eV.", "Moments this small change their size as they turn, which the model leaves out, so the temperatures may be wrong by a factor of two or more.", "A metal's distant couplings converge slowly. In our test on 142 metals of up to 16 atoms, by the force theorem, a k-mesh 1.5 times as fine, with the couplings faded out by 36 Å, changed the mean-field temperature by a median 1%. It changed those stiffnesses and magnon speeds that we would give as values by a median 3%, and one in ten by over 14%, and it reversed the order's stability against small turns in 9 of the metals.", "The remaining notes are on the crystal's structure and ground state.", "The magnetic order is undecided, since the lowest states are too close to rank with confidence."]}, "run_times": {"this_property": ["r²SCAN single point (12 atoms, 108 k-points, spin-polarised, light settings): 16 s on 4 vCPUs (Intel Xeon).", "r²SCAN single point with exchange couplings (12 atoms, 500 k-points, spin-polarised): 3.3 min on 16 vCPUs (Intel Xeon).", "UppASD, classical Heisenberg Monte Carlo temperature scan with the model's ground state and spin waves (6 spins and 5,586 couplings per cell, supercells of some thousands of spins): 14 min on 4 vCPUs (AMD EPYC).", "Together these used 1.8 vCPU-hours."]}}